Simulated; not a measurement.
{"formula": "La3IrO7", "space_group": "Cmcm", "property": "band gap and magnetic moments under pressure", "method": {"name": "r²SCAN, from cells of slightly less and more volume with the shape and atoms relaxed, at 0 K", "program": "dft", "known_error": "In our tests of r²SCAN on nine mostly stiff crystals without moments, the gap's dE/d ln V was on average 1.0 eV from the measured one and its dE/dP 7 meV per GPa, though a soft crystal's error per GPa can be many times that, and those tests say nothing of a magnet's slopes."}, "notes": ["The values leave out spin–orbit coupling.", "The remaining notes are on the crystal's structure and ground state.", "The ground state's band edges weren't searched for again with spin–orbit coupling, so its gap with that may be too wide. The ground state's two gaps alone don't show whether spin–orbit coupling has inverted the bands.", "The magnetic orders were compared without spin–orbit coupling, which is strong on Ir, and can change which is lowest.", "r²SCAN can choose the wrong magnetic order, or give one to a crystal that really has none."], "caution": "Some of these results are doubtful; see the notes after them.", "values": {"gap_slope_with_pressure_meV_per_GPa": null, "gap_slope_with_log_volume_eV": null, "least_direct_gap_slope_with_log_volume_eV": null, "log_moment_slope_with_log_volume": null, "hydrostatic_bulk_modulus_GPa": null}, "structure": {"cell": {"a": 11.264, "b": 7.446, "c": 7.608}, "sites": [["La", "4a", 0, 0, 0], ["La", "8g", 0.2208, 0.3156, 0.25], ["Ir", "4b", 0, 0.5, 0], ["O", "4c", 0, 0.4112, 0.25], ["O", "8g", 0.1299, 0.031, 0.25], ["O", "16h", 0.1249, 0.3199, 0.542]], "relaxed_in": "r²SCAN", "starting_structure": "a calculated one from the Materials Project"}, "ground_state": {"method": "r²SCAN", "program": "dft", "energy_above_hull_meV_per_atom": 0, "band_gap_eV": 0.26, "band_gap_with_spin_orbit_eV": 0.35, "magnetic_order": "antiferromagnetic"}, "notes_on_the_results": {"notes": ["Under pressure the cell's shape doesn't follow smoothly, so the numbers that follow may be far off, and don't count as results. With 1% less and more volume (steps of 0.01 in ln V), and the shape and atoms relaxed, in the same magnetic order, the pressure changes by +7.22 and −5.66 GPa, which is a bulk modulus of 644 GPa. Each 1% of volume changes a by −0.22%, b by 0.80% and c by 0.42%. The r²SCAN gap changes by +124 meV when squeezed and by +170 meV when stretched. Those make no single slope. The squeezed side alone gives a dE/d ln V of −12.42 eV and the stretched side 17.01, and neither counts as a result. The least direct gap changes by +136 meV when squeezed and by +201 meV when stretched. Those make no single slope. The squeezed side alone gives a dE/d ln V of −13.60 eV and the stretched side 20.14, and neither counts as a result. The integral of the spin density's size, which is 0.17 μB per atom, changes by +0.12% when squeezed and by +0.77% when stretched. Those make no single slope, as where the spin state changes. The squeezed side alone gives a d ln m/d ln V of −0.12 and the stretched side 0.77, and neither counts as a result.", "Its elastic constants didn't settle whether the structure is mechanically stable, and these results are for it with its symmetry kept.", "The remaining notes are on the crystal's structure and ground state.", "Without a U, the gap in r²SCAN of a compound with moments on an open d shell can be several times too narrow.", "By the formula's charges, its Ir has four 5d electrons, and in an octahedron spin–orbit coupling usually leaves such an ion with no moment (J = 0). So the real crystal may well have no moments on Ir, and no order of them. In our tests K₂OsBr₆ and Ba₂YIrO₆ kept their moments even with the coupling, though both are really non-magnetic (Warzanowski et al., doi:10.1103/PhysRevB.108.125120, 2023; and Hammerath et al., arXiv:1707.06027, 2017)."]}, "run_times": {"this_property": ["r²SCAN relaxation in a fixed cell, 9 runs (44 atoms, 75 k-points, spin-polarised): from 4.0 min (8 steps) to 25 min (12 steps) on 16 vCPUs, summing to 92 min.", "r²SCAN single point with band energies, 3 runs (44 atoms, 75 k-points, spin-polarised): from 94 s (bands at 69 k-points) to 6.8 min (bands at 97 k-points) on 16 vCPUs (AMD EPYC), summing to 10 min.", "Together these used 27 vCPU-hours."]}}